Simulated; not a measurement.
{"formula": "Sc4FeCu3", "space_group": "P4/mmm", "property": "magnetic ordering temperature, exchange couplings and magnons", "method": {"name": "r²SCAN linear response, with a classical Monte Carlo", "program": "The DFT code and UppASD 6.0.2"}, "notes": ["The spins are turned slightly, with all the electrons free to relax, and the energy is mapped on E = −Σ J e·e over pairs of unit vectors, so a positive J favours parallel spins.", "The Curie–Weiss temperature is much rougher than an ordering temperature, and can have the wrong sign where couplings compete.", "A coupling's neighbours are the number of such pairs that an atom of its first site has, on average.", "An element's sites are numbered as they come in the structure.", "The remaining notes are on the crystal's structure and ground state.", "r²SCAN puts the magnetic metals Cr, Fe and Co too low in energy beside many of their compounds, so one that has been made can seem unstable, most of all where that element is among its competing phases.", "r²SCAN can give a metal moments that are too large, or that the real one lacks, and can choose the wrong order."], "caution": "Some of these results are doubtful; see the notes after them.", "values": {"neel_temperature_K": 655, "mean_field_temperature_K": 1040, "curie_weiss_temperature_K": 994, "model_keeps_the_order": true, "magnon_bandwidth_meV": 793, "mean_spins_with_what_they_induce_μB": {"Fe": 1.16}, "chief_couplings": [{"pair": "Fe–Fe", "distance_Å": 3.22, "neighbours": 4, "spins": "parallel", "J_meV": 56.8}, {"pair": "Fe–Fe", "distance_Å": 4.55, "neighbours": 4, "spins": "parallel", "J_meV": 1.3}, {"pair": "Fe–Fe", "distance_Å": 6.44, "neighbours": 4, "spins": "parallel", "J_meV": 7.9}, {"pair": "Fe–Fe", "distance_Å": 7.2, "neighbours": 8, "spins": "parallel", "J_meV": -1.4}, {"pair": "Fe–Fe", "distance_Å": 13.01, "neighbours": 2, "spins": "opposed", "J_meV": 3.6}, {"pair": "Fe–Fe", "distance_Å": 13.78, "neighbours": 8, "spins": "opposed", "J_meV": -2.1}]}, "structure": {"cell": {"a": 3.218, "c": 13.007}, "sites": [["Sc", "2g", 0, 0, 0.121], ["Sc", "2g", 0, 0, 0.3752], ["Fe", "1c", 0.5, 0.5, 0], ["Cu", "1d", 0.5, 0.5, 0.5], ["Cu", "2h", 0.5, 0.5, 0.2498]], "relaxed_in": "r²SCAN", "starting_structure": "a calculated one from the Alexandria database"}, "ground_state": {"method": "r²SCAN", "program": "dft", "energy_above_hull_meV_per_atom": 60, "magnetic_order": "antiferromagnetic"}, "notes_on_the_results": {"notes": ["In this calculation it is a metal. The moment on Sc1 (0.45 μB) counts as induced, and not as a spin. Induced moments are by Hirshfeld's partitioning.", "All of one atom's couplings add up to: Fe +269 meV. In such a sum each counts as positive where it favours this order. The model fades them out between 12 and 24 Å, and each sum is of the faded ones, though the chief couplings are given whole. In the model, parallel spins lie 6.0 meV per spin above this order, with the structure held.", "In the model this order is stable against every small turn, so no spiral, canting or other order lies lower.", "Moments this small change their size as they turn, which the model leaves out, so the temperatures may be wrong by a factor of two or more.", "The magnons are from linear spin-wave theory without anisotropy, and long waves travel at 31 km/s in the fastest direction. The long waves' speed in the slowest direction couldn't be settled. But the long waves depend too much on distant couplings for that to be given as a value. The higher magnons would be broadened by the electrons' spin flips. The model holds these small moments at a fixed size, so its magnons may be far off.", "The response is on a k-mesh of 324 points, with a smearing of 0.1 eV.", "A metal's distant couplings converge slowly. In our test on 142 metals of up to 16 atoms, by the force theorem, a k-mesh 1.5 times as fine, with the couplings faded out by 36 Å, changed the mean-field temperature by a median 1%. It changed those stiffnesses and magnon speeds that we would give as values by a median 3%, and one in ten by over 14%, and it reversed the order's stability against small turns in 9 of the metals."]}, "run_times": {"this_property": ["r²SCAN single point (16 atoms, 81 k-points, spin-polarised, light settings): 20 s on 4 vCPUs (AMD EPYC).", "r²SCAN single point with exchange couplings (16 atoms, 324 k-points, spin-polarised): 10 min on 16 vCPUs (Intel Xeon).", "UppASD, classical Heisenberg Monte Carlo temperature scan with the model's ground state and spin waves (2 spins and 418 couplings per cell, supercells of some thousands of spins): 8.7 min on 2 vCPUs (AMD EPYC).", "Together these used 3.1 vCPU-hours."]}}